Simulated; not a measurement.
{"formula": "InSn2Bi", "space_group": "Pmmn", "property": "optical response and colour of a metal", "method": {"name": "r²SCAN+rVV10", "program": "dft", "known_error": "In our tests on 21 metals, its reflectance near 633 nm missed the measured one by 4 percentage points in the median, but by 19 to 28 in copper, TiN and AuAl₂, and in an earlier test by 38 in VN."}, "notes": ["The spectrum is that of independent particles, without local fields or spin–orbit coupling. The free electrons' damping isn't calculated, but taken as 0.1 eV. The transitions between bands are smeared by 0.1 eV, and their lifetimes, which would smooth peaks and dips, are left out.", "A reflectance is a flat surface's at normal incidence, and the colour is that of its mirror reflection in daylight. They and ε are means over polarisations. The film is free-standing and has that mean ε, and the sunlight is AM1.5G. The sphere is far smaller than the wavelength, and a value for a range is a mean over photon energy.", "The lowest plasmon is taken as the first energy at which ε₁ rises through zero with an ε₂ under 2, or under 5 if that zero is sharp. The strongest peak of energy loss can lie far higher. Over 8 eV ε₁ often grazes zero, so the plasmon can be many eV wide, and another zero could have counted. Its energy hasn't been tested against measurement."], "structure": {"origin_choice": 2, "cell": {"a": 3.284, "b": 6.121, "c": 11.2}, "sites": [["In", "2a", 0.25, 0.25, 0.134], ["Sn", "2a", 0.25, 0.25, 0.6181], ["Sn", "2b", 0.25, 0.75, 0.6238], ["Bi", "2b", 0.25, 0.75, 0.1221]], "relaxed_in": "r²SCAN+rVV10", "starting_structure": "a calculated one from the Alexandria database"}, "values": {"unscreened_plasma_energy_of_free_electrons_eV": 7.4, "least_unscreened_plasma_energy_over_polarisations_eV": 7.01, "polarisation_of_plasmon_and_onset": "none, as they are those of the mean ε", "lowest_plasmon_eV": 13.36, "interband_onset_eV": null, "reflectance_percent": {"450 nm": 85, "550 nm": 84, "633 nm": 83, "650 nm": 82}, "permittivity_at_633_nm": {"ε1": -38, "ε2": 32}, "interband_ε2": {"0.5 eV": 158, "0.75 eV": 79, "1 eV": 50, "1.25 eV": 47, "1.5 eV": 52, "2 eV": 29, "3 eV": 7.4, "5 eV": 3.8}, "plasmonic_quality_−ε1/ε2_at_633_nm": 1.2, "colour_CIELAB": {"L*": 93, "a*": 0, "b*": -1, "C*": 1}, "sunlight_absorbed_by_an_opaque_piece_percent": 17, "daylight_through_a_10_nm_film_percent": 11, "width_of_hyperbolic_range_eV": 0.0, "absorption_of_a_small_sphere_in_water_um2_per_um3": {"400 to 700 nm": 5.2, "700 to 1350 nm": 1.9}, "mean_interband_ε2_from_800_to_2500_nm": 67}, "ground_state": {"method": "r²SCAN+rVV10", "program": "dft", "energy_above_hull_meV_per_atom": 68, "magnetic_order": "none"}, "notes_on_the_results": {"notes": ["The free electrons' plasma energy is 7.40 eV (7.8 along a, 7.4 along b and 7.0 along c). With the transitions between bands, the lowest plasmon lies at 13.36 eV, where the mean ε₁ rises through zero and ε₂, with the free electrons' part, is 0.26.", "Up to 8 eV, the mean ε₂ of the transitions between bands has a local peak of 4.7 at 5.3 eV. It is already over 1 at 0.3 eV, the lowest energy that is looked at, so no onset is given. A clear window, in which it stays under 1 just above the plasmon, is looked for only where the plasmon lies under 5 eV.", "At 633 nm, depending on the polarisation, it reflects 82% along a, 85% along b and 81% along c, a contrast of 4 points.", "Between 0.5 and 5 eV, a small sphere of it in water absorbs with its most prominent peak at 4.64 eV, where its cross-section for each volume is 161 μm² per μm³ and ε is −3.4 + 2.0i for the polarisation that absorbs most. The sphere's plasmon needs ε₁ near −3.5 and a small ε₂.", "The remaining notes are on the crystal's structure and ground state.", "The crystal's relaxation began in space group P2_1/m with 8 atoms in the primitive cell, and ended within 0.03 Å of the higher symmetry of space group Pmmn."]}, "run_times": {"this_property": ["r²SCAN+rVV10 single point with independent-particle optics (8 atoms, 264 k-points, 62 empty bands): 9.2 min on 16 vCPUs (AMD EPYC)."]}}